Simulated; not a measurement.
{"formula": "CsRbHCl", "space_group": "R3m", "property": "refractive index and optical absorption", "method": {"name": "r²SCAN+rVV10 by independent particles, moved to HSE06's gap, without excitons, local fields, phonons or spin–orbit coupling", "program": "dft", "known_error": "In our tests on 54 crystals with direct gaps over 1.2 eV, it missed the refractive index measured below the gap by 3% on average, while Abbe numbers were about a quarter too high, and absorption near the edge was often only half the measured."}, "notes": ["The onsets rest on HSE06's gap, which is too narrow in such halides, and leave out excitons, which lower a real edge and so take back part of that error. In our tests on five, that gap lay from 1.5 eV under the measured edge of absorption to 0.3 above it.", "Coordinates of k are in the reciprocal axes of the conventional cell.", "The remaining notes are on the crystal's structure and ground state.", "The gap in r²SCAN+rVV10 is typically 20 to 30% too narrow, by our tests."], "structure": {"cell": {"a": 4.533, "c": 22.619}, "sites": [["Cs", "3a", 0, 0, 0], ["Rb", "3a", 0, 0, 0.4842], ["H", "3a", 0, 0, 0.7467], ["Cl", "3a", 0, 0, 0.2364]], "relaxed_in": "r²SCAN+rVV10", "starting_structure": "a calculated one from the Alexandria database"}, "values": {"refractive_index_at_long_wavelengths": 1.6, "electronic_permittivity": 2.57, "refractive_index_at_589_nm": 1.63, "refractive_index_at_589_nm_by_polarisation": {"across c": 1.63, "along c": 1.64}, "birefringence_at_long_wavelengths": 0.004, "birefringence_at_589_nm": 0.005, "abbe_number": 28, "onset_of_direct_absorption_at_1_per_μm_eV": 4.59, "onset_above_band_gap_eV": 0.29, "onset_of_direct_absorption_at_10_per_μm_eV": 4.74, "direct_absorption_at_589_nm_per_μm": 0, "efficiency_of_an_ideal_solar_cell_0.5_μm_thick_by_direct_absorption_percent": 0.0}, "ground_state": {"method": "r²SCAN+rVV10", "program": "dft", "energy_above_hull_meV_per_atom": 35, "magnetic_order": "none"}, "notes_on_the_results": {"notes": ["Every transition is moved up by 0.72 eV, which makes the least direct gap 4.56 eV, as in HSE06. The band gap in HSE06 is 4.30 eV, and without phonons nothing is absorbed between the two.", "The transition across r²SCAN+rVV10's least direct gap, at the zone-boundary point k = (0, 0, 1.5), is allowed: its Kane energy 2|p|²/m is 1.71 eV, as a mean over polarisations (0.00 across c and 5.1 along c).", "The polarisations' onsets lie close together: their spread, from where one reaches 1 per μm to where all do, is 0.05 eV.", "Up to 12 eV, the mean ε₂, smoothed by 0.1 eV, has 6 peaks, of which the lowest in energy and the most prominent are 1.5 at 5.2 eV, 1.9 at 5.8 eV, 3.0 at 7.8 eV and 2.1 at 10.1 eV."]}, "run_times": {"this_property": ["HSE06 single point with band energies (4 atoms, 32 k-points, bands at 3 k-points): 10 s on 16 vCPUs (Intel Xeon).", "r²SCAN+rVV10 single point with independent-particle optics (4 atoms, 108 k-points, 37 bands, k·p interpolation between the k-points): 16 s on 4 vCPUs (Intel Xeon).", "r²SCAN+rVV10 single point with independent-particle optics (4 atoms, 108 k-points, 1 k-point for the optics, 12 empty bands): 16 s on 4 vCPUs (Intel Xeon).", "Together these used 4.8 vCPU-minutes."]}}